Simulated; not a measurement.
{"formula": "CsIrNbO6", "space_group": "Imma", "property": "effective masses", "method": {"name": "r²SCAN without spin–orbit coupling or phonons, as the bare bands' conductivity masses, averaged over each edge's carriers at 300 K", "program": "The DFT code and BoltzTraP2 26.3.1", "known_error": "We have no test on magnets or on bands as narrow as its holes', whose masses depend strongly on the functional, and whose real carriers often hop as small polarons."}, "notes": ["A carrier's mass is the harmonic mean over directions.", "The distance to the next band is the least at one k-point, among the states within 0.1 eV of the edge.", "The masses are averaged over magnetic domains.", "Spin–orbit coupling on its heavy atoms can change the masses markedly.", "The moments are held in their order, which a real crystal may have lost at 300 K. Another order, even of nearly the same energy, can halve or double a heavy mass.", "The remaining notes are on the crystal's structure and ground state.", "The magnetic orders were compared without spin–orbit coupling, which is strong on Ir, and can change which is lowest.", "r²SCAN can choose the wrong magnetic order, or give one to a crystal that really has none."], "caution": "Some of these results are doubtful; see the notes after them.", "values": {"electron_mass_mₑ": 1.2, "electron_masses_by_direction_mₑ": {"along a": 0.5, "along c": 3.1, "along b": 6.4}, "electron_density_of_states_mass_mₑ": 2.2, "effective_density_of_conduction_states_at_300_K_per_cm3": 8.2e+19, "distance_to_the_next_conduction_band_of_its_spin_eV": 0.33, "hole_mass_mₑ": 6.0, "hole_masses_by_direction_mₑ": {"along c": 5.2, "along b": 5.9, "along a": 7.5}, "hole_density_of_states_mass_mₑ": 5.9, "effective_density_of_valence_states_at_300_K_per_cm3": 3.6e+20, "distance_to_the_next_valence_band_of_its_spin_eV": 0.01}, "structure": {"cell": {"a": 7.216, "b": 7.386, "c": 10.43}, "sites": [["Cs", "4e", 0, 0.25, 0.6264], ["Ir", "4c", 0.25, 0.25, 0.25], ["Nb", "4a", 0, 0, 0], ["O", "4e", 0, 0.25, 0.3125], ["O", "4e", 0, 0.25, 0.9379], ["O", "16j", 0.1923, 0.067, 0.1272]], "relaxed_in": "r²SCAN", "starting_structure": "a calculated one from the Alexandria database"}, "ground_state": {"method": "r²SCAN", "program": "dft", "energy_above_hull_meV_per_atom": 19, "magnetic_order": "antiferromagnetic"}, "notes_on_the_results": {"notes": ["The gap of these bands, 0.33 eV, is well under HSE06's, 1.37, but HSE06 can overstate the gaps of such compounds, so either may be the nearer.", "The real crystal may be a metal, without these band edges.", "The magnetic cell is twice as large as the crystal's primitive cell. That folds the bands, so the next band can be the same one, brought from another wavevector.", "The remaining notes are on the crystal's structure and ground state.", "In its magnetic order, a distortion shifts atoms by up to 0.09 Å, which is averaged out in the structure that is given.", "The ground state's band edges weren't searched for again with spin–orbit coupling, so its gap with that may be too wide.", "Without a U, the gap in r²SCAN of a compound with moments on an open d shell can be several times too narrow."]}, "run_times": {"this_property": ["r²SCAN single point with band energies, 6 runs (36 atoms, 192 k-points, spin-polarised): from 2.1 min (bands at 1 k-point) to 15 min (bands at 320 k-points) on 16 vCPUs, summing to 40 min.", "BoltzTraP2, band interpolation and Boltzmann transport (36 atoms, 16 bands, 501 irreducible k-points): 6 s on 4 vCPUs (AMD EPYC).", "Together these used 11 vCPU-hours."]}}